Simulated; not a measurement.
{"material": "amorphous Ga₂₉As₂₁Ge₁₁Se₃₉", "nominal_atomic_percent": {"As": 21.0, "Ga": 29.0, "Ge": 11.0, "Se": 39.0}, "how_its_cells_were_made": "A learned potential (a NEP) cooled 6 melts of about 100 atoms (starting temperature 1200 K) at 0.7 K/ps, under 0.3 GPa, and another, PET-MAD, annealed them. VASP, in r²SCAN+rVV10 without spin, then relaxed each glass's atoms and volume at 0 K. The melts were cooled under a load, which was chosen to bring six trial glasses near their measured densities. So fast a quench leaves more disorder than a real glass has, and the composition may really crystallise or unmix.", "cell": "Number 5 of 6. One cell's values scatter about the glass's.", "atoms_in_the_cell": {"As": 21, "Ga": 29, "Ge": 11, "Se": 39}, "structure": {"method": "A learned potential's quench, last relaxed in r²SCAN+rVV10 by our DFT code.", "cubic_cell_side_angstrom": 13.665, "positions_angstrom": {"As": [[5.84, 1.12, 4.16], [10.82, 4.67, 5.82], [6.56, 7.92, 0.03], [7.92, 11.52, 3.99], [12.23, 5.63, 4.05], [4.83, 13.12, 1.24], [7.99, 9.49, 1.21], [11.32, 7.86, 4.31], [7.68, 6.31, 3.8], [6.68, 12.33, 11.71], [11.66, 11.62, 3.63], [4.54, 11.44, 3.02], [6.42, 10.49, 8.35], [7.86, 10.63, 10.35], [6.45, 9.8, 3.05], [5.81, 12.46, 4.91], [12.88, 13.07, 6.81], [9.88, 7.94, 10.8], [10.89, 13.4, 2.11], [6.72, 0.91, 1.91], [2.98, 3.23, 1.85]], "Ga": [[8.86, 8.06, 5.06], [7.92, 6.31, 1.3], [1.56, 0.01, 6.31], [10.15, 0.04, 11.1], [5.3, 6.26, 4.55], [11.69, 2.6, 12.51], [4.62, 4.83, 0.94], [12.04, 9.43, 2.55], [3.52, 4.02, 7.33], [7.75, 11.61, 0.11], [12.62, 8.43, 6.34], [3.91, 0.06, 8.57], [4.02, 3.72, 11.32], [12.71, 12.49, 12.69], [3.69, 1.05, 2.8], [10.61, 1.32, 3.91], [12.18, 4.85, 1.65], [0.31, 11.93, 2.87], [6.62, 8.1, 7.93], [7.55, 3.25, 12.7], [1.34, 10.5, 0.13], [10.4, 7.93, 8.38], [6.66, 2.24, 9.42], [11.22, 9.48, 12.15], [1.34, 3.49, 0.03], [1.89, 11.29, 8.93], [2.54, 7.79, 7.23], [4.72, 9.5, 9.83], [9.83, 1.17, 7.83]], "Ge": [[4.55, 11.1, 11.63], [10.32, 6.12, 0.65], [0.87, 5.59, 5.17], [8.7, 4.11, 4.53], [8.58, 10.31, 6.16], [8.48, 12.9, 2.03], [2.03, 5.34, 2.86], [7.14, 2.54, 5.95], [7.47, 8.43, 11.46], [12.08, 2.59, 5.39], [10.2, 5.74, 11.9]], "Se": [[3.17, 11.96, 7.0], [6.2, 0.23, 8.29], [8.95, 0.64, 5.62], [5.77, 1.95, 11.8], [1.83, 2.76, 11.5], [4.07, 5.75, 12.53], [0.65, 3.14, 4.81], [12.86, 2.57, 0.95], [4.51, 4.07, 5.16], [0.91, 9.55, 2.33], [0.8, 12.89, 0.6], [9.61, 12.8, 9.05], [2.39, 8.97, 9.42], [8.0, 5.1, 11.32], [8.55, 6.75, 7.29], [6.9, 4.07, 1.24], [12.5, 6.89, 8.16], [13.26, 11.87, 8.82], [9.44, 1.61, 12.91], [4.83, 8.07, 6.17], [5.78, 7.28, 10.11], [3.62, 9.99, 13.55], [8.88, 3.02, 8.94], [1.61, 0.13, 3.87], [0.73, 5.81, 0.77], [5.13, 4.12, 9.12], [10.85, 10.06, 7.25], [2.37, 1.8, 7.82], [11.66, 8.18, 0.47], [10.34, 11.69, 12.76], [2.01, 5.64, 8.15], [12.53, 0.69, 11.18], [12.0, 4.45, 11.05], [9.7, 3.13, 2.58], [2.93, 12.75, 10.71], [1.16, 9.07, 5.72], [13.53, 10.35, 11.77], [12.28, 1.67, 7.65], [4.07, 6.77, 2.45]]}}, "density": {"method": "The volume that VASP's r²SCAN+rVV10 gave after the learned potential's quench.", "known_error": "It was about 4% under the measured density in 32 chalcogenide glasses and films.", "g_per_cm3": 4.86}, "thermal_conductivity": {"method": "Calculated by the harmonic theory of Allen and Feldman, in r²SCAN+rVV10 without spin, by our plane-wave PAW DFT code. That relaxed the cell's atoms again at its volume, to 0.003 eV/Å, and found its force constants by perturbation theory, at 420 eV and Γ. They were interpolated to 4×4×4 wavevectors, with the long-ranged forces of the Born charges. A mode's diffusivity sums its couplings to the others by the heat flux, and we gave that sum's delta function a Gaussian's standard deviation of 0.52 meV, which is four spacings of the lower half of the modes. The modes have Bose–Einstein statistics, and the structure is frozen at every temperature. Anharmonicity, the long free paths of sound waves, any electrons' heat and a film's interfaces are left out.", "known_error": "It usually reads low, and it failed its check on changes. For about 35 chalcogenide glasses and films at room temperature, it gave a median of about 0.75 of the measured value, and 0.6 to 1.15 for eight in ten. Most bulk selenides read about 0.7, as did Ge₂Sb₂Te₅, the best-measured film, while one laboratory's films and two Te-rich glasses mostly read high. It followed the changes among bulk Ge–Ga–Se glasses, but among like tellurides it did worse than assuming none. Other temperatures are unchecked, and many such glasses soften or crystallise below 600 K.", "at_300_k_w_per_m_k": 0.227, "along_x_y_and_z_at_300_k_w_per_m_k": [0.243, 0.22, 0.217], "by_temperature_w_per_m_k": {"100 K": 0.192, "150 K": 0.211, "200 K": 0.22, "250 K": 0.224, "300 K": 0.227, "400 K": 0.229, "500 K": 0.23, "600 K": 0.231}}, "dielectric_response": {"method": "Perturbation theory in r²SCAN+rVV10 by our DFT code, on one shifted k-point, with the ions' part from the harmonic modes at Γ. One soft mode can dominate that part in a cell.", "known_error": "These weren't checked against measurements, and defect levels in a quenched cell's gap can inflate them. In 99 chalcogenide cells the electronic constant was a median 6% above that of a method in VASP, and the static one 9%. In this cell, the program warned that the k-points may be too few for this response.", "electronic_dielectric_constant": 9.33, "static_dielectric_constant": 14.0, "mean_born_charges_e": {"As": -0.49, "Ga": 2.4, "Ge": 1.44, "Se": -1.93}}, "run_times": ["r²SCAN+rVV10 relaxation, perturbation theory with a field and Allen–Feldman sums in our DFT code (100 atoms): 2,848 s on 16 vCPUs (AMD EPYC)."]}